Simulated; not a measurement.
{"formula": "CdIn2Se4", "space_group": "I-42m", "property": "refractive index and optical absorption", "method": {"name": "r²SCAN+rVV10 by independent particles, moved to HSE06's gap, without excitons, local fields, phonons or spin–orbit coupling", "program": "dft", "known_error": "In our tests on 54 crystals with direct gaps over 1.2 eV, it missed the refractive index measured below the gap by 3% on average, while Abbe numbers were about a quarter too high, and absorption near the edge was often only half the measured."}, "notes": ["The onsets share the error of HSE06's gap. In our tests on 150 semiconductors to which it gave 1 to 4 eV, HSE06 missed the measured gap by 0.3 eV on average, and was up to about 1 eV too narrow in ionic ones.", "The remaining notes are on the crystal's structure and ground state.", "The gap in r²SCAN+rVV10 is typically 20 to 30% too narrow, by our tests."], "caution": "Some of these results are doubtful; see the notes after them.", "structure": {"cell": {"a": 5.789, "c": 11.852}, "sites": [["Cd", "2a", 0, 0, 0], ["In", "4d", 0, 0.5, 0.25], ["Se", "8i", 0.2226, 0.2226, 0.3845]], "relaxed_in": "r²SCAN+rVV10", "starting_structure": "a calculated one from the Materials Project"}, "values": {"refractive_index_at_long_wavelengths": 2.6, "electronic_permittivity": 6.74, "refractive_index_at_589_nm": 2.87, "refractive_index_at_589_nm_by_polarisation": {"across c": 2.85, "along c": 2.93}, "birefringence_at_long_wavelengths": 0.008, "birefringence_at_589_nm": 0.081, "abbe_number": null, "onset_of_direct_absorption_at_1_per_μm_eV": 1.71, "onset_above_band_gap_eV": 0.05, "onset_of_direct_absorption_at_10_per_μm_eV": 2.96, "direct_absorption_at_589_nm_per_μm": 4.2, "efficiency_of_an_ideal_solar_cell_0.5_μm_thick_by_direct_absorption_percent": 27.2}, "ground_state": {"method": "r²SCAN+rVV10", "program": "dft", "energy_above_hull_meV_per_atom": 0, "magnetic_order": "none"}, "notes_on_the_results": {"notes": ["Every transition is moved up by 0.46 eV, which makes the least direct gap 1.66 eV, as in HSE06. That is also its band gap.", "The transition across r²SCAN+rVV10's least direct gap, at Γ, is allowed: its Kane energy 2|p|²/m is 5.26 eV, as a mean over polarisations (7.9 across c and 0.00 along c). That is summed over the 2 transitions within about 0.03 eV of the lowest.", "Some polarisation reaches 1 per μm at 1.69 eV, and at 1.90 eV all of them do, a spread of 0.22 eV. By axis, it is first reached at 1.69 eV across c and 1.90 eV along c.", "Up to 9 eV, the mean ε₂, smoothed, has a peak of 11 at 5.9 eV.", "Light of 589 nm lies above the direct gap, so the index there is the real part of a complex one, which we haven't tested and which can change fast with the wavelength. The mean index rises by 0.0247 from 656 to 486 nm, for an Abbe number of 75.8, which doesn't count, since the crystal absorbs at or near those wavelengths.", "Sunlight (AM1.5G) offers 23.7 mA/cm² above the band gap of 1.66 eV, of which a film 500 nm thick on a mirror, with no reflection at its front, absorbs 21.7. With only the radiative loss of a perfect absorber with that gap, a film's efficiency would be 27.2%.", "Spin–orbit coupling, which is left out, narrows the least direct gap by 0.14 eV, and may move the onsets by as much."]}, "run_times": {"this_property": ["HSE06 single point with band energies (7 atoms, 75 k-points, bands at 4 k-points): 34 s on 16 vCPUs (AMD EPYC).", "r²SCAN+rVV10 single point with independent-particle optics, 2 runs (7 atoms, 75 k-points): 15 s (1 k-point for the optics, 12 empty bands) and 61 s (36 empty bands) on 4 vCPUs (AMD EPYC).", "Together these used 14 vCPU-minutes."]}}